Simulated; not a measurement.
{"series": "Core levels of the products of the adsorption of compounds of Mo on bare rutile TiO₂(110)", "what_changes": "the ligands", "about": "These values are gathered from the members' own records, and the series may have further members that aren't given here. A pair of members is compared in the methods that have both. The methods disagree on it if two put it in opposite orders, each by more than any stated margin, and it's otherwise too close to tell if one is within that margin. Signs are counted likewise. A percentage is null where the mean size is within the margin. Agreement between methods doesn't show that they're right.", "quantities": [{"quantity": "Mo 3d5/2 binding energy from the clean face's vacuum level, in eV", "methods_and_checks": ["Plane-wave PAW DFT in VASP 6.6.1, as the difference of total energies with and without a core hole, corrected on a surface for the hole's periodic images. Each functional takes the same structure, which r²SCAN+rVV10 in our DFT code relaxed, mostly from a learned potential's proposal. Each element's binding energies are tied to one measured line, so the functionals' agreement on their size shows little, and it's their changes between members that test them. The runs have a frozen core, and on our test molecules r²SCAN's 2p shifts of Al, Si, P and S were on average 6 to 7% larger than all-electron PySCF's, by up to 0.6 eV, and some metals' were off by as large a share or more. A small shift whose initial- and final-state parts nearly cancel can be off by a larger one. A member with unlike atoms of an element gives the sort that its note names. Unless the quantity names an element, that atom can be of another element from one member to the next, as the one that binds comes first. Outside metals each face has its own zero, its vacuum level, so a change of binding energy between faces includes that of their potentials, and spectra wouldn't show it as it stands. Members can differ in their site and coverage, and their own records have the known errors."], "members": [{"member": "MoO2Cl2", "note": "3d5/2 of Mo in ClMoO2, bonded to 2 O and Cl, and to O of the surface; its own record has a doubt; its sort is unchecked against measurements. Its energy was slow to settle, probably as electrons drifted into a level that the hole pulls down, so every functional's value may include some or all of that transfer.", "HSE06": 239.29, "PBEsol": 237.86}, {"member": "MoF6", "note": "3d5/2 of Mo in F4Mo, bonded to 4 F, and to 2 O of the surface; its own record has a doubt; its sort is unchecked against measurements. Its energy was slow to settle, probably as electrons drifted into a level that the hole pulls down, so every functional's value may include some or all of that transfer.", "r²SCAN": 239.01, "HSE06": 239.96, "PBEsol": 238.42}]}, {"quantity": "shift of the named atom's line from the free molecule's, in eV", "methods_and_checks": ["Plane-wave PAW DFT in VASP 6.6.1, as the difference of total energies with and without a core hole, corrected on a surface for the hole's periodic images. Each functional takes the same structure, which r²SCAN+rVV10 in our DFT code relaxed, mostly from a learned potential's proposal. Each element's binding energies are tied to one measured line, so the functionals' agreement on their size shows little, and it's their changes between members that test them. The runs have a frozen core, and on our test molecules r²SCAN's 2p shifts of Al, Si, P and S were on average 6 to 7% larger than all-electron PySCF's, by up to 0.6 eV, and some metals' were off by as large a share or more. A small shift whose initial- and final-state parts nearly cancel can be off by a larger one. A member with unlike atoms of an element gives the sort that its note names. Unless the quantity names an element, that atom can be of another element from one member to the next, as the one that binds comes first. Outside metals each face has its own zero, its vacuum level, so a change of binding energy between faces includes that of their potentials, and spectra wouldn't show it as it stands. Members can differ in their site and coverage, and their own records have the known errors."], "members": [{"member": "MoO2Cl2", "note": "3d5/2 of Mo in ClMoO2, bonded to 2 O and Cl, and to O of the surface; counted from free MoO2Cl2's Mo bonded to 2 O and 2 Cl; its own record has a doubt; its sort is unchecked against measurements. Its energy was slow to settle, probably as electrons drifted into a level that the hole pulls down, so every functional's value may include some or all of that transfer.", "HSE06": -0.98, "PBEsol": -1.28}, {"member": "MoF6", "note": "3d5/2 of Mo in F4Mo, bonded to 4 F, and to 2 O of the surface; counted from free MoF6's Mo bonded to 6 F; its own record has a doubt; its sort is unchecked against measurements. Its energy was slow to settle, probably as electrons drifted into a level that the hole pulls down, so every functional's value may include some or all of that transfer.", "r²SCAN": -4.67, "HSE06": -4.87, "PBEsol": -4.49}]}, {"quantity": "shift from the substrate's own line, of a surface atom that the species has changed, in eV", "methods_and_checks": ["Plane-wave PAW DFT in VASP 6.6.1, as the difference of total energies with and without a core hole, corrected on a surface for the hole's periodic images. Each functional takes the same structure, which r²SCAN+rVV10 in our DFT code relaxed, mostly from a learned potential's proposal. Each element's binding energies are tied to one measured line, so the functionals' agreement on their size shows little, and it's their changes between members that test them. The runs have a frozen core, and on our test molecules r²SCAN's 2p shifts of Al, Si, P and S were on average 6 to 7% larger than all-electron PySCF's, by up to 0.6 eV, and some metals' were off by as large a share or more. A small shift whose initial- and final-state parts nearly cancel can be off by a larger one. A member with unlike atoms of an element gives the sort that its note names. Unless the quantity names an element, that atom can be of another element from one member to the next, as the one that binds comes first. Outside metals each face has its own zero, its vacuum level, so a change of binding energy between faces includes that of their potentials, and spectra wouldn't show it as it stands. Members can differ in their site and coverage, and their own records have the known errors."], "members": [{"member": "MoO2Cl2", "note": "2p3/2 of surface Ti bonded to 5 O, and to O of the species; its sort is unchecked against measurements", "r²SCAN": 0.33, "HSE06": 0.38, "PBEsol": 0.3}, {"member": "MoF6", "note": "2p3/2 of surface Ti bonded to 4 O, and to 2 F of the species; the mean of 1 at -0.03 and 1 at 0.50 in r²SCAN; its own record has a doubt; its sort is unchecked against measurements. At least one line's energy was slow to settle, probably as electrons drifted into a level that the hole pulls down, so every functional's value may include some or all of that transfer.", "HSE06": 0.26, "PBEsol": 0.21}]}]}